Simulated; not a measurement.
{"series": "the step H in the N vacancy → the vacancy + H on a nearby anion, in a cell of charge +2, at the N vacancy of GaN in a stack of Si₃N₄ on the polar faces of GaN, by its depth at interface 2, the N face, (000-1), of GaN under Si₃N₄", "what_changes": "its depth, and with it the local bonds and strain, which differ from site to site", "about": "These values are gathered from the members' own records, and the series may have further members that aren't given here. A pair of members is compared in the methods that have both. The methods disagree on it if two put it in opposite orders, each by more than any stated margin, and it's otherwise too close to tell if one is within that margin. Signs are counted likewise. A percentage is null where the mean size is within the margin. Agreement between methods doesn't show that they're right.", "quantities": [{"quantity": "the barrier from the start, in eV", "methods_and_checks": ["Plane-wave PAW DFT, with waves that fade out about a cutoff of 510 eV and end at 561, the one k-point (¼, ¼, ¼) and 0.01 eV of Gaussian smearing. A learned potential proposed each route, and r²SCAN and HSE06 each relaxed its ends and its elastic band, unless a member's note says otherwise. The other hybrids are single points on HSE06's path, and the other functionals on r²SCAN's. Each member has its own lowest route, so the partner atoms can differ, as well as what the series changes. A route has a start and an end. Each is this route's own local minimum, with the reactants or the products side by side, and their lowest form can lie well under it. Against 10 measured activation energies of H₂'s reaction with dangling bonds and of the H's loss, with zero-point terms, HSE06 was 0.35 eV off on average (16% of their size). That missed our marks, but beat predicting no change between like cases. The others' mean misses were: HISS 0.36 eV (17%), r²SCAN 0.39 eV (18%). At the Si and Ge of a channel, its barriers counted from H₂ in the gas were on average 0.33 eV too low (21%), and its energies to free an H atom 0.48 eV too high (18%). Some of the measured barriers count from H₂ dissolved in the oxide, which could move that first error by 0.1 eV (6%) either way. Those are all in Si, SiGe, SiC or SiO₂, and no other material's, passivant's or step's energy was checked."], "members": [{"member": "at a depth of 0.8 Å (N2, which was bonded to three Ga and one Si)", "HSE06": 1.85, "HISS": 2.13, "r²SCAN": 1.8}, {"member": "at a depth of 6.0 Å (N62, which was bonded to four Ga)", "note": "In r²SCAN another route's end, with the products placed otherwise, lies 1.03 eV under this one's, so the barrier from there is that much higher.", "HSE06": 2.29, "HISS": 2.57, "r²SCAN": 2.19}], "agreement": {"margin": 0.05, "all methods": {"on_each_member's_sign": {"agree": 2, "disagree": 0}, "on_each_pair's_order": {"agree": 1, "disagree": 0}}, "HISS against HSE06": {"on_each_member's_sign": {"agree": 2, "disagree": 0}, "on_each_pair's_order": {"agree": 1, "disagree": 0}, "mean_difference": 0.28, "mean_absolute_difference_as_percent_of_the_mean_size": 13.5, "mean_absolute_difference_in_changes_between_members_as_percent_of_their_mean_size": 0.0}, "r²SCAN against HSE06": {"on_each_member's_sign": {"agree": 2, "disagree": 0}, "on_each_pair's_order": {"agree": 1, "disagree": 0}, "mean_difference": -0.075, "mean_absolute_difference_as_percent_of_the_mean_size": 3.6, "mean_absolute_difference_in_changes_between_members_as_percent_of_their_mean_size": 11.4}}}, {"quantity": "the reverse barrier, in eV", "methods_and_checks": ["Plane-wave PAW DFT, with waves that fade out about a cutoff of 510 eV and end at 561, the one k-point (¼, ¼, ¼) and 0.01 eV of Gaussian smearing. A learned potential proposed each route, and r²SCAN and HSE06 each relaxed its ends and its elastic band, unless a member's note says otherwise. The other hybrids are single points on HSE06's path, and the other functionals on r²SCAN's. Each member has its own lowest route, so the partner atoms can differ, as well as what the series changes. A route has a start and an end. Each is this route's own local minimum, with the reactants or the products side by side, and their lowest form can lie well under it. Against 10 measured activation energies of H₂'s reaction with dangling bonds and of the H's loss, with zero-point terms, HSE06 was 0.35 eV off on average (16% of their size). That missed our marks, but beat predicting no change between like cases. The others' mean misses were: HISS 0.36 eV (17%), r²SCAN 0.39 eV (18%). At the Si and Ge of a channel, its barriers counted from H₂ in the gas were on average 0.33 eV too low (21%), and its energies to free an H atom 0.48 eV too high (18%). Some of the measured barriers count from H₂ dissolved in the oxide, which could move that first error by 0.1 eV (6%) either way. Those are all in Si, SiGe, SiC or SiO₂, and no other material's, passivant's or step's energy was checked."], "members": [{"member": "at a depth of 0.8 Å (N2, which was bonded to three Ga and one Si)", "HSE06": 3.59, "HISS": 3.76, "r²SCAN": 3.43}, {"member": "at a depth of 6.0 Å (N62, which was bonded to four Ga)", "note": "In r²SCAN another route's end, with the products placed otherwise, lies 1.03 eV under this one's, so the barrier from there is that much higher.", "HSE06": 0.94, "HISS": 1.04, "r²SCAN": 0.79}], "agreement": {"margin": 0.05, "all methods": {"on_each_member's_sign": {"agree": 2, "disagree": 0}, "on_each_pair's_order": {"agree": 1, "disagree": 0}}, "HISS against HSE06": {"on_each_member's_sign": {"agree": 2, "disagree": 0}, "on_each_pair's_order": {"agree": 1, "disagree": 0}, "mean_difference": 0.135, "mean_absolute_difference_as_percent_of_the_mean_size": 6.0, "mean_absolute_difference_in_changes_between_members_as_percent_of_their_mean_size": 2.6}, "r²SCAN against HSE06": {"on_each_member's_sign": {"agree": 2, "disagree": 0}, "on_each_pair's_order": {"agree": 1, "disagree": 0}, "mean_difference": -0.155, "mean_absolute_difference_as_percent_of_the_mean_size": 6.8, "mean_absolute_difference_in_changes_between_members_as_percent_of_their_mean_size": 0.4}}}, {"quantity": "the reaction energy, in eV", "methods_and_checks": ["Plane-wave PAW DFT, with waves that fade out about a cutoff of 510 eV and end at 561, the one k-point (¼, ¼, ¼) and 0.01 eV of Gaussian smearing. A learned potential proposed each route, and r²SCAN and HSE06 each relaxed its ends and its elastic band, unless a member's note says otherwise. The other hybrids are single points on HSE06's path, and the other functionals on r²SCAN's. Each member has its own lowest route, so the partner atoms can differ, as well as what the series changes. A route has a start and an end. Each is this route's own local minimum, with the reactants or the products side by side, and their lowest form can lie well under it. Against 10 measured activation energies of H₂'s reaction with dangling bonds and of the H's loss, with zero-point terms, HSE06 was 0.35 eV off on average (16% of their size). That missed our marks, but beat predicting no change between like cases. The others' mean misses were: HISS 0.36 eV (17%), r²SCAN 0.39 eV (18%). At the Si and Ge of a channel, its barriers counted from H₂ in the gas were on average 0.33 eV too low (21%), and its energies to free an H atom 0.48 eV too high (18%). Some of the measured barriers count from H₂ dissolved in the oxide, which could move that first error by 0.1 eV (6%) either way. Those are all in Si, SiGe, SiC or SiO₂, and no other material's, passivant's or step's energy was checked."], "members": [{"member": "at a depth of 0.8 Å (N2, which was bonded to three Ga and one Si)", "HSE06": -1.73, "HISS": -1.63, "r²SCAN": -1.64}, {"member": "at a depth of 6.0 Å (N62, which was bonded to four Ga)", "note": "In r²SCAN another route's end, with the products placed otherwise, lies 1.03 eV under this one's, so the barrier from there is that much higher.", "HSE06": 1.35, "HISS": 1.53, "r²SCAN": 1.41}], "agreement": {"margin": 0.05, "all methods": {"on_each_member's_sign": {"agree": 2, "disagree": 0}, "on_each_pair's_order": {"agree": 1, "disagree": 0}}, "HISS against HSE06": {"on_each_member's_sign": {"agree": 2, "disagree": 0}, "on_each_pair's_order": {"agree": 1, "disagree": 0}, "mean_difference": 0.14, "mean_absolute_difference_as_percent_of_the_mean_size": 9.1, "mean_absolute_difference_in_changes_between_members_as_percent_of_their_mean_size": 2.6}, "r²SCAN against HSE06": {"on_each_member's_sign": {"agree": 2, "disagree": 0}, "on_each_pair's_order": {"agree": 1, "disagree": 0}, "mean_difference": 0.075, "mean_absolute_difference_as_percent_of_the_mean_size": 4.9, "mean_absolute_difference_in_changes_between_members_as_percent_of_their_mean_size": 1.0}}}]}